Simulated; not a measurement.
{"formula": "MnNiAl2", "space_group": "P4/mmm", "property": "orbital make-up of the electronic states", "method": {"name": "r²SCAN, with Löwdin's projections of the states", "program": "our DFT code", "known_error": "In our tests on 61 crystals, our DFT code and VASP agreed within 0.05 eV on a centre and 1 point on a share nine times in ten, but another choice of orbitals often changes a share by 10 to 60% of itself, and typically moves a centre by 0.1 eV, or by 0.3 for an early metal's d and 0.7 for a metal's p."}, "notes": ["Our DFT code projects the states on free atoms' orbitals, made orthogonal by Löwdin's method, and our own script averages over energy, so counts and shares are approximate.", "A shell's centre is the mean energy of the middle 80% of its filled states, over all its element's atoms, and its marks are the means around their 10% and 90% points. Its count includes its share of the bonds, so a formally empty shell has one too.", "Energies are from the Fermi level, and states are counted down to −12 eV, or −17 for Al 3p. A shell may have gaps between its marks, so its centre is a mean and needn't be a level. Weight in a distant band can pull a mark far out, and the centre too.", "Densities of states are of both spins, and are converged to about 5%, except beside narrow peaks and in dips. Those at the Fermi level are averaged over about 0.1 eV, so beside a steep edge they take in its tail.", "The rest of the states lies in shells that aren't named, such as most elements' outer s, or in no orbital, as between the atoms. Most metals' empty p shells aren't projected on, so their neighbours' counts and shares take in part of that weight.", "The remaining notes are on the crystal's structure and ground state.", "r²SCAN can give a metal moments that are too large, or that the real one lacks, and can choose the wrong order."], "structure": {"cell": {"a": 2.796, "c": 6.497}, "sites": [["Mn", "1a", 0, 0, 0], ["Ni", "1b", 0, 0, 0.5], ["Al", "2h", 0.5, 0.5, 0.2702]], "relaxed_in": "r²SCAN", "starting_structure": "a calculated one from the Materials Project"}, "values": {"filled_shells": {"Mn 3d": {"electrons_per_atom": 5.9, "centre_eV": -2.37, "lower_mark_eV": -4.3, "upper_mark_eV": -0.7}, "Ni 3d": {"electrons_per_atom": 9.0, "centre_eV": -2.49, "lower_mark_eV": -4.2, "upper_mark_eV": -1.2}, "Al 3p": {"electrons_per_atom": 2.4, "centre_eV": -4.22, "lower_mark_eV": -8.1, "upper_mark_eV": -1.1}}, "states_at_the_fermi_level_per_eV_per_atom": 0.46, "mean_states_per_eV_per_atom_in_ranges_from_the_fermi_level": {"−1.5 to 0 eV": 0.57, "−0.3 to 0 eV": 0.48, "0 to 0.3 eV": 0.43, "0 to 1.5 eV": 0.38}, "shares_at_the_fermi_level_percent": {"Mn 3d": 40, "Al 3p": 25, "Ni 3d": 25, "the rest": 10}, "states_at_the_fermi_level_per_eV_per_atom_of_its_element": {"Mn 3d": 0.72, "Ni 3d": 0.46, "Al 3p": 0.23}}, "ground_state": {"method": "r²SCAN", "program": "our DFT code", "energy_above_hull_meV_per_atom": 9, "magnetic_order": "ferromagnetic"}, "notes_on_the_results": {"notes": ["Within 1.5 eV of the Fermi level the density of states, per eV and atom and averaged over about 0.1 eV, is highest (0.86) at −0.95 eV. Within 1.5 eV of the Fermi level it is lowest (0.32) at +0.95 eV."]}, "run_times": {"this_property": ["Our DFT code, r²SCAN single point with density of states (4 atoms, 1,014 k-points, 5,290-point k-mesh for the density of states, spin-polarised): 37 s on 4 vCPUs (AMD EPYC)."]}}